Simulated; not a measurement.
{"formula": "C11H9Br3Cu2N2O2", "space_group": "P-1", "property": "band gap", "method": {"name": "HSE06, without phonons or spin–orbit coupling", "program": "dft", "known_error": "In our tests on nine magnetic oxides of copper, HSE06's gap was always wider than the measured one, by 1.4 eV on average."}, "notes": ["The least direct gap is taken within one spin.", "HSE06's band edges were sought on its k-mesh, at points where the ground state's bands lie at or near their edges, and where its own levels pointed to a narrower gap. So a place that symmetry doesn't fix is usually taken from those bands, and is only rough.", "Excitations within a partly filled d shell can absorb light far below this gap.", "Coordinates of k are in the reciprocal axes of the conventional cell.", "The remaining notes are on the crystal's structure and ground state.", "r²SCAN binds monovalent Cu in oxides too weakly against divalent Cu and the metal, by about 0.1 eV for each Cu atom in our test against measurement. So it makes Cu₂O unstable against CuO and Cu, though the real one is stable. r²SCAN binds monovalent Cu in halides too weakly against divalent Cu and the metal, by 0.3 to 0.5 eV for each Cu atom in our tests against measurement. So it makes the real CuCl, CuBr and CuI unstable, and halides with less Cu too stable.", "r²SCAN+rVV10 can choose the wrong magnetic order, or give one to a crystal that really has none."], "caution": "The crystal's structure or ground state is in some doubt; see the notes after the results.", "values": {"band_gap_eV": 2.92, "gap_type": "between opposite spins", "valence_top_at": "near k = (0.33, 0, 0.33)", "conduction_bottom_at": "Γ", "least_direct_gap_eV": 2.99, "least_direct_gap_at": "Γ", "sizes_of_the_largest_moments_within_atomic_spheres_μB": {"Cu": 0.67, "O": 0.12, "Br": 0.12}}, "structure": {"cell": {"a": 8.773, "b": 9.596, "c": 10.014, "alpha": 73.37, "beta": 70.52, "gamma": 63.53}, "sites": [["N", "2i", 0.0791, 0.2625, 0.3442], ["N", "2i", 0.3821, 0.8765, 0.867], ["H", "2i", 0.0708, 0.2911, 0.68], ["H", "2i", 0.0824, 0.7335, 0.0807], ["H", "2i", 0.1749, 0.6998, 0.6413], ["H", "2i", 0.1761, 0.9546, 0.0389], ["H", "2i", 0.2395, 0.532, 0.3119], ["H", "2i", 0.2522, 0.5269, 0.921], ["H", "2i", 0.2849, 0.4074, 0.6564], ["H", "2i", 0.4961, 0.5625, 0.7175], ["H", "2i", 0.5023, 0.1293, 0.4976], ["Cu", "2i", 0.1729, 0.0315, 0.3589], ["Cu", "2i", 0.4657, 0.0481, 0.8206], ["C", "2i", 0.0283, 0.4168, 0.6758], ["C", "2i", 0.0888, 0.6421, 0.6527], ["C", "2i", 0.1477, 0.4808, 0.6621], ["C", "2i", 0.1456, 0.4839, 0.3205], ["C", "2i", 0.1957, 0.3227, 0.3318], ["C", "2i", 0.1953, 0.7386, 0.9957], ["C", "2i", 0.2454, 0.8628, 0.9726], ["C", "2i", 0.2883, 0.6258, 0.906], ["C", "2i", 0.3796, 0.2009, 0.3443], ["C", "2i", 0.4268, 0.6434, 0.7941], ["C", "2i", 0.472, 0.7695, 0.7782], ["O", "2i", 0.3904, 0.0499, 0.3488], ["O", "2i", 0.3951, 0.2142, 0.4751], ["Br", "2i", 0.0746, 0.9995, 0.6582], ["Br", "2i", 0.2665, 0.1968, 0.0018], ["Br", "2i", 0.3799, 0.7719, 0.2956]], "relaxed_in": "r²SCAN+rVV10", "starting_structure": "a measured one from the Crystallography Open Database"}, "ground_state": {"method": "r²SCAN+rVV10", "program": "dft", "energy_above_hull_meV_per_atom": 237, "band_gap_eV": 1.19, "magnetic_order": "ferromagnetic", "kind_of_order_is_decided_in_this_method": false}, "notes_on_the_results": {"notes": ["The valence top is in the majority spin, and the conduction bottom in the other.", "The remaining notes are on the crystal's structure and ground state.", "The magnetic order is undecided, since the lowest states are too close to rank with confidence.", "The gap depends on the order: in r²SCAN+rVV10 and on the same k-points, another state, with opposed spins and no net moment, has a gap that is 0.11 eV wider."]}, "run_times": {"this_property": ["HSE06 single point with band energies (58 atoms, 12 k-points, bands at 6 k-points, spin-polarised): 1.8 min on 32 vCPUs (Intel Xeon)."]}}